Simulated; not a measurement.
{"formula": "In2S3", "space_group": "R-3c", "property": "electric field gradients and quadrupole couplings", "method": {"name": "r²SCAN", "program": "dft", "known_error": "In our tests on 74 crystals, 83 quadrupole couplings of various elements lay typically 10% from the measured ones, and within 25% four times in five, though small ones can be far off."}, "notes": ["The gradients are for atoms at rest. Vzz is the tensor's principal value of largest size. A coupling is the size of eQVzz/h, for the isotope's tabulated quadrupole moment Q (Stone, IAEA, INDC(NDS)-0833, 2021).", "Spin–orbit coupling is left out, which can move the gradients at and beside In. In our tests it moved some heavy elements' by next to nothing, and Bi's in Bi₂Se₃ by over half.", "The remaining notes are on the crystal's structure and ground state.", "The measured crystal that matches it was made under high pressure, and may be only metastable at normal pressure.", "A real form can lie above another if it is made at high pressure or temperature. DFT can also misrank two forms, as r²SCAN puts rutile above anatase, and hcp Co above bcc."], "values": {"sites": {"In": {"Vzz_1e21_V_per_m2": 2.76, "asymmetry": 0.0, "Vzz_axis": "along c", "isotope": "115In", "quadrupole_coupling_size_MHz": 51.5, "highest_NQR_line_MHz": 8.59}, "S": {"Vzz_1e21_V_per_m2": -5.46, "asymmetry": 0.67, "isotope": "33S", "quadrupole_coupling_size_MHz": 9.16, "highest_NQR_line_MHz": 4.91}}}, "structure": {"cell": {"a": 6.601, "c": 17.728}, "sites": [["In", "12c", 0, 0, 0.1455], ["S", "18e", 0.2995, 0, 0.25]], "relaxed_in": "r²SCAN", "starting_structure": "a measured one from the Crystallography Open Database"}, "ground_state": {"method": "r²SCAN", "program": "dft", "energy_above_hull_meV_per_atom": 21, "magnetic_order": "none"}, "notes_on_the_results": {"notes": ["By Löwdin's projections, In's p orbital along the axis of Vzz holds 0.49 electrons, and the two across it 0.51 each on average. These counts move charge from anions to cations, so they compare only between sites with like neighbours, and to about 0.03 electron. So small an imbalance says little about the gradient.", "The remaining notes are on the crystal's structure and ground state.", "The crystal lies 21 meV per atom above another structure of this formula, a measured one (COD 4000813) in space group I4_1/amd.", "At its size, the gap in r²SCAN is typically 20 to 40% too narrow, by our tests, and can be under half the real one."]}, "run_times": {"this_property": ["r²SCAN single point with electric field gradients (10 atoms, 6×6×6 k-mesh): 4 s on 4 vCPUs (AMD EPYC).", "r²SCAN single point (10 atoms, 6×6×6 k-mesh): 21 s on 4 vCPUs (Intel Xeon).", "Together these used 1.7 vCPU-minutes."]}}